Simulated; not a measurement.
{"formula": "C10H7Br5O", "space_group": "P-1", "property": "refractive index and optical absorption", "method": {"name": "r²SCAN+rVV10 by independent particles, moved to HSE06's gap, without excitons, local fields, phonons or spin–orbit coupling", "program": "dft", "known_error": "In our tests on three crystals of molecules or rare-gas atoms the refractive index was 6 to 9% too high, partly because their relaxed cells are denser than the measured ones."}, "notes": ["Local fields, which are strong in a molecule or a molecular ion, would lower the index most along its bonds, and can halve the birefringence, though they hardly changed a carbonate's.", "The onsets rest on HSE06's gap, which is too narrow in such crystals, and leave out excitons, which lower a real edge and so take back much of that error, or reverse it. In our two tests, that gap lay 0.3 and 0.4 eV above the measured edge of absorption.", "Coordinates of k are in the reciprocal axes of the conventional cell.", "The remaining notes are on the crystal's structure and ground state.", "In a crystal of molecules, the gap in r²SCAN+rVV10 was typically 35 to 45% narrower than by G₀W₀ in our tests."], "structure": {"cell": {"a": 8.777, "b": 8.824, "c": 9.39, "alpha": 100.26, "beta": 110.13, "gamma": 100.23}, "sites": [["C", "2i", 0.0506, 0.0876, 0.2995], ["C", "2i", 0.0516, 0.2251, 0.6914], ["C", "2i", 0.1112, 0.8339, 0.3185], ["C", "2i", 0.1299, 0.2465, 0.2878], ["C", "2i", 0.1113, 0.9717, 0.7112], ["C", "2i", 0.1614, 0.9901, 0.3133], ["C", "2i", 0.1649, 0.1292, 0.7078], ["C", "2i", 0.3159, 0.249, 0.3538], ["C", "2i", 0.3235, 0.0762, 0.3107], ["C", "2i", 0.439, 0.258, 0.8813], ["H", "2i", 0.0999, 0.3487, 0.3452], ["H", "2i", 0.3225, 0.0417, 0.1921], ["H", "2i", 0.3619, 0.2936, 0.4812], ["H", "2i", 0.4351, 0.0539, 0.3921], ["H", "2i", 0.4381, 0.6989, 0.1211], ["H", "2i", 0.3996, 0.356, 0.935], ["H", "2i", 0.4428, 0.1675, 0.9473], ["O", "2i", 0.3239, 0.189, 0.7198], ["Br", "2i", 0.0434, 0.2482, 0.0625], ["Br", "2i", 0.1283, 0.4372, 0.6886], ["Br", "2i", 0.2591, 0.7016, 0.3265], ["Br", "2i", 0.2642, 0.8434, 0.7336], ["Br", "2i", 0.4634, 0.3948, 0.2942]], "relaxed_in": "r²SCAN+rVV10", "starting_structure": "a measured one from the Crystallography Open Database"}, "values": {"refractive_index_at_long_wavelengths": 1.86, "electronic_permittivity": 3.45, "refractive_index_at_589_nm": 1.91, "refractive_index_at_589_nm_by_polarisation": {"nearly perpendicular to the ab plane": 1.7, "at 15° from a": 1.96, "at 11° from b": 2.04}, "birefringence_at_long_wavelengths": 0.299, "birefringence_at_589_nm": 0.346, "abbe_number": 22, "onset_of_direct_absorption_at_1_per_μm_eV": 4.27, "onset_above_band_gap_eV": 0.1, "onset_of_direct_absorption_at_10_per_μm_eV": 4.33, "direct_absorption_at_589_nm_per_μm": 0, "efficiency_of_an_ideal_solar_cell_0.5_μm_thick_by_direct_absorption_percent": 0.0}, "ground_state": {"method": "r²SCAN+rVV10", "program": "dft", "energy_above_hull_meV_per_atom": 225, "magnetic_order": "none"}, "notes_on_the_results": {"notes": ["Every transition is moved up by 0.76 eV, which makes the least direct gap 4.27 eV, as in HSE06. The band gap in HSE06 is 4.18 eV, and without phonons nothing is absorbed between the two.", "The transition across r²SCAN+rVV10's least direct gap, at a point near k = (0.08, 0.43, −0.29), is weak: its Kane energy 2|p|²/m is 0.29 eV, as a mean over polarisations. The first transition at that point whose mean Kane energy is 1 eV or more lies 0.22 eV higher. But absorption is strong just above that gap, so the transition across the least direct gap doesn't describe the edge.", "Some polarisation reaches 1 per μm at 4.27 eV, and at 4.41 eV all of them do, a spread of 0.14 eV. The first polarisation lies at 39° from a and the last at 44° from c, 87° apart.", "Up to 11 eV, the mean ε₂, smoothed by 0.1 eV, has 6 peaks, of which the lowest in energy and the most prominent are 3.6 at 4.6 eV, 3.5 at 5.3 eV, 1.7 at 5.9 eV and 3.8 at 9.5 eV."]}, "run_times": {"this_property": ["HSE06 single point with band energies (46 atoms, 12 k-points, bands at 7 k-points): 23 s on 32 vCPUs (AMD EPYC).", "r²SCAN+rVV10 single point with independent-particle optics (46 atoms, 36 k-points, 226 bands, k·p interpolation between the k-points): 55 s on 16 vCPUs (AMD EPYC).", "r²SCAN+rVV10 single point with independent-particle optics (46 atoms, 36 k-points, 1 k-point for the optics, 79 empty bands): 32 s on 16 vCPUs (AMD EPYC).", "Together these used 35 vCPU-minutes."]}}